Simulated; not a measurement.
{"formula": "Li2CrHf2S6", "space_group": "C2/m", "property": "band gap", "method": {"name": "HSE06, without phonons or spin–orbit coupling, but for the values that name the coupling", "program": "dft", "known_error": "In our tests on 44 magnetic insulators of 3d metals, HSE06 missed the measured gap, mostly an edge of absorption, by 0.7 eV on average, and was usually too wide."}, "notes": ["Whether the gap is direct is judged in the zone of the magnetic cell, which is twice as large as the crystal's primitive cell and folds its bands.", "HSE06 can open a false gap in a magnetic chalcogenide, pnictide or intermetallic compound of V, Cr, Fe, Co or Ni that is really a metal, or make a real gap far too wide: in one of our tests three times the measured one.", "That is with the moments along c, and is only an estimate, since a magnet's band edges may be other states in the two methods.", "The remaining notes are on the crystal's structure and ground state.", "r²SCAN can choose the wrong magnetic order, or give one to a crystal that really has none.", "r²SCAN puts the magnetic metals Cr, Fe and Co too low in energy beside many of their compounds, so this crystal's energy above the hull may be too high."], "caution": "The crystal's structure or ground state is in some doubt; see the notes after the results.", "structure": {"cell": {"a": 6.255, "b": 10.974, "c": 6.462, "beta": 108.04}, "sites": [["Li", "4g", 0, 0.1663, 0], ["Cr", "2c", 0, 0, 0.5], ["Hf", "4h", 0, 0.3312, 0.5], ["S", "4i", 0.2488, 0, 0.273], ["S", "8j", 0.2491, 0.1704, 0.7392]], "relaxed_in": "r²SCAN", "starting_structure": "a calculated one from the Alexandria database"}, "values": {"band_gap_eV": 1.2, "gap_type": "direct", "least_direct_gap_eV": 1.2, "band_gap_with_spin_orbit_eV": 1.2}, "ground_state": {"method": "r²SCAN", "program": "dft", "energy_above_hull_meV_per_atom": 14, "band_gap_eV": 0.23, "band_gap_with_spin_orbit_eV": 0.24, "magnetic_order": "antiferromagnetic"}, "notes_on_the_results": {"notes": ["Spin–orbit coupling doesn't change the gap in r²SCAN on this structure, and so is taken not to change HSE06's.", "The coupling changes the ground state's gap by at most a third, and on average narrows its direct gaps by under a third of the least one, so the bands are taken not to be inverted by it.", "The remaining notes are on the crystal's structure and ground state.", "Calculated moments can open a gap as narrow as this crystal's in one that is really a metal, as r²SCAN's do in TaSe₂, though a real gap may also be wider."]}, "run_times": {"this_property": ["HSE06 single point with band energies (22 atoms, 24 k-points, bands at 5 k-points, spin-polarised): 2.4 min on 16 vCPUs (Intel Xeon)."]}}